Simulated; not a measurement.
{"material": "amorphous As₁₈Ge₁₅Se₆₇", "nominal_atomic_percent": {"As": 18.0, "Ge": 15.0, "Se": 67.0}, "how_its_cells_were_made": "A learned potential (a NEP) cooled 6 melts of about 100 atoms (starting temperature 1200 K) at 0.7 K/ps, under 0.3 GPa, and another, PET-MAD, annealed them. VASP, in r²SCAN+rVV10 without spin, then relaxed each glass's atoms and volume at 0 K. The melts were cooled under a load, which was chosen to bring six trial glasses near their measured densities. So fast a quench leaves more disorder than a real glass has, and the composition may really crystallise or unmix.", "cell": "Number 5 of 6. One cell's values scatter about the glass's.", "atoms_in_the_cell": {"As": 18, "Ge": 15, "Se": 67}, "structure": {"method": "A learned potential's quench, last relaxed in r²SCAN+rVV10 by our DFT code.", "cubic_cell_side_angstrom": 14.433, "positions_angstrom": {"As": [[0.77, 14.19, 11.35], [11.4, 13.62, 11.28], [10.52, 10.24, 3.6], [13.05, 4.28, 12.26], [1.0, 10.11, 3.78], [1.18, 1.7, 12.88], [3.81, 13.71, 9.28], [2.42, 4.55, 11.16], [13.41, 2.94, 1.15], [3.33, 8.21, 11.11], [8.83, 8.36, 3.49], [4.92, 0.95, 12.2], [13.47, 1.86, 4.93], [7.24, 9.96, 7.74], [4.97, 4.85, 8.16], [7.19, 6.39, 0.05], [0.45, 12.47, 8.63], [3.07, 13.19, 3.56]], "Ge": [[2.62, 4.22, 3.65], [0.21, 11.46, 0.91], [14.04, 5.64, 5.19], [7.18, 11.53, 4.57], [6.36, 7.4, 9.99], [3.07, 10.41, 14.24], [10.94, 7.3, 6.34], [2.54, 1.49, 5.06], [8.46, 2.25, 7.76], [9.95, 2.52, 2.0], [11.35, 10.04, 0.1], [10.51, 6.9, 13.22], [9.35, 5.42, 8.91], [13.45, 9.7, 7.79], [10.11, 1.29, 4.75]], "Se": [[6.01, 5.04, 10.28], [0.72, 5.56, 3.09], [10.65, 2.28, 8.73], [3.14, 10.93, 4.42], [2.79, 3.67, 5.95], [5.59, 8.46, 12.0], [3.95, 5.99, 0.94], [2.22, 2.05, 2.76], [4.34, 13.13, 11.56], [1.17, 7.19, 6.13], [7.45, 10.94, 9.98], [12.62, 8.3, 1.1], [13.49, 3.73, 6.49], [10.17, 13.46, 9.18], [10.13, 9.2, 12.67], [2.7, 11.65, 8.69], [1.24, 9.3, 1.31], [9.78, 3.65, 10.48], [10.21, 0.24, 2.62], [6.73, 9.44, 3.51], [2.2, 6.59, 12.48], [9.69, 11.02, 1.47], [12.4, 6.56, 11.85], [0.13, 4.26, 10.38], [6.0, 11.75, 6.64], [11.23, 3.14, 0.12], [2.11, 12.63, 0.15], [9.99, 0.77, 12.47], [8.02, 13.95, 11.91], [8.66, 7.49, 5.75], [9.75, 11.18, 9.65], [8.67, 5.46, 12.81], [6.86, 13.41, 3.15], [0.03, 4.61, 14.21], [11.55, 5.98, 8.19], [2.68, 5.32, 8.91], [8.11, 4.51, 7.07], [8.08, 0.89, 5.86], [4.23, 14.32, 5.36], [4.6, 5.34, 3.13], [5.12, 9.82, 0.34], [0.41, 7.83, 8.24], [11.85, 0.56, 6.17], [2.06, 0.91, 9.67], [9.48, 11.79, 5.06], [14.06, 12.01, 3.11], [5.42, 4.83, 14.0], [6.64, 0.14, 13.72], [14.26, 11.47, 6.47], [10.86, 6.74, 1.13], [0.66, 0.4, 5.94], [12.97, 11.61, 13.7], [12.15, 6.81, 4.37], [4.88, 13.06, 1.98], [11.29, 9.55, 6.91], [14.18, 0.84, 0.15], [8.73, 7.59, 9.65], [10.56, 3.53, 4.07], [5.35, 8.46, 8.08], [7.98, 5.28, 2.09], [2.13, 10.03, 12.11], [13.11, 0.82, 10.68], [6.76, 1.62, 9.33], [3.35, 1.41, 13.98], [7.68, 3.01, 1.53], [13.56, 10.82, 9.88], [5.05, 2.4, 7.93]]}}, "density": {"method": "The volume that VASP's r²SCAN+rVV10 gave after the learned potential's quench.", "known_error": "It was about 4% under the measured density in 32 chalcogenide glasses and films.", "g_per_cm3": 4.27}, "thermal_conductivity": {"method": "Calculated by the harmonic theory of Allen and Feldman, in r²SCAN+rVV10 without spin, by our plane-wave PAW DFT code. That relaxed the cell's atoms again at its volume, to 0.003 eV/Å, and found its force constants by perturbation theory, at 300 eV and Γ. They were interpolated to 4×4×4 wavevectors, with the long-ranged forces of the Born charges. A mode's diffusivity sums its couplings to the others by the heat flux, and we gave that sum's delta function a Gaussian's standard deviation of 0.38 meV, which is four spacings of the lower half of the modes. The modes have Bose–Einstein statistics, and the structure is frozen at every temperature. Anharmonicity, the long free paths of sound waves, any electrons' heat and a film's interfaces are left out.", "known_error": "It usually reads low, and it failed its check on changes. For about 35 chalcogenide glasses and films at room temperature, it gave a median of about 0.75 of the measured value, and 0.6 to 1.15 for eight in ten. Most bulk selenides read about 0.7, as did Ge₂Sb₂Te₅, the best-measured film, while one laboratory's films and two Te-rich glasses mostly read high. It followed the changes among bulk Ge–Ga–Se glasses, but among like tellurides it did worse than assuming none. Other temperatures are unchecked, and many such glasses soften or crystallise below 600 K.", "at_300_k_w_per_m_k": 0.152, "along_x_y_and_z_at_300_k_w_per_m_k": [0.19, 0.13, 0.136], "by_temperature_w_per_m_k": {"100 K": 0.136, "150 K": 0.145, "200 K": 0.149, "250 K": 0.151, "300 K": 0.152, "400 K": 0.153, "500 K": 0.154, "600 K": 0.154}}, "dielectric_response": {"method": "Perturbation theory in r²SCAN+rVV10 by our DFT code, on one shifted k-point, with the ions' part from the harmonic modes at Γ. One soft mode can dominate that part in a cell.", "known_error": "These weren't checked against measurements, and defect levels in a quenched cell's gap can inflate them. In 99 chalcogenide cells the electronic constant was a median 6% above that of a method in VASP, and the static one 9%.", "electronic_dielectric_constant": 6.98, "static_dielectric_constant": 9.92, "mean_born_charges_e": {"As": 1.59, "Ge": 2.46, "Se": -0.98}}, "run_times": ["r²SCAN+rVV10 relaxation, perturbation theory with a field and Allen–Feldman sums in our DFT code (100 atoms): 1,401 s on 16 vCPUs (AMD EPYC)."]}